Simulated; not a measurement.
{"material": "amorphous Hf₆₇Al₃₃ oxynitride with 14% N", "nominal_atomic_percent": {"Al": 12.15, "Hf": 24.68, "N": 8.84, "O": 54.32}, "how_its_cells_were_made": "The learned potential PET-MAD-S 1.6 cooled 6 melts of about 101 atoms (starting temperature 4200 to 4500 K) at 92 to 98 K/ps, with its pressure corrected to DFT's, to 45% of their starting temperature, and then to 300 K in a few ps. VASP, in r²SCAN+rVV10 without spin, then relaxed each glass's atoms and volume at 0 K. Springs kept the hot anions from pairing. So fast a quench leaves more disorder than a real glass has, and the composition may really crystallise or unmix.", "cell": "Number 2 of 6. One cell's values scatter about the glass's.", "atoms_in_the_cell": {"Al": 11, "Hf": 25, "N": 9, "O": 53}, "structure": {"method": "A learned potential's quench, last relaxed in r²SCAN+rVV10 by our DFT code.", "cubic_cell_side_angstrom": 10.579, "positions_angstrom": {"Al": [[2.97, 4.02, 1.03], [10.46, 4.62, 8.25], [9.3, 2.53, 5.9], [6.45, 6.23, 2.35], [8.09, 1.28, 0.89], [4.73, 6.3, 0.35], [9.96, 5.61, 5.46], [3.28, 4.32, 8.55], [9.27, 6.73, 2.68], [0.33, 9.93, 2.07], [10.22, 0.94, 9.3]], "Hf": [[8.49, 8.69, 0.56], [8.25, 3.59, 3.51], [4.85, 9.28, 9.61], [5.1, 1.16, 1.89], [4.48, 6.84, 6.39], [3.68, 8.68, 2.14], [10.46, 3.76, 0.94], [7.71, 10.45, 8.31], [1.39, 7.25, 0.32], [1.41, 8.18, 4.58], [1.51, 2.37, 6.98], [4.91, 3.68, 4.09], [7.06, 0.46, 4.05], [10.02, 8.01, 8.05], [2.28, 5.19, 3.79], [7.41, 7.8, 5.56], [6.39, 4.22, 7.01], [4.32, 9.79, 5.09], [1.83, 1.99, 3.74], [9.93, 10.4, 5.48], [4.77, 1.58, 7.19], [2.34, 0.67, 0.3], [6.03, 3.78, 10.15], [2.23, 9.3, 7.68], [7.19, 6.83, 8.62]], "N": [[0.4, 8.92, 6.42], [4.24, 10.21, 0.86], [5.51, 8.18, 5.13], [5.05, 3.13, 5.94], [0.58, 1.45, 5.32], [1.22, 7.88, 8.99], [7.94, 8.55, 7.42], [4.07, 4.63, 10.22], [6.58, 6.28, 6.69]], "O": [[4.42, 5.23, 7.6], [1.67, 9.28, 1.06], [1.42, 3.57, 2.49], [5.96, 2.73, 8.41], [0.06, 9.43, 3.73], [9.8, 5.96, 7.22], [4.07, 8.32, 7.96], [0.63, 1.92, 10.45], [10.26, 7.72, 1.56], [1.29, 0.84, 2.18], [5.03, 7.19, 2.04], [7.22, 4.86, 8.9], [5.66, 7.3, 9.76], [8.19, 9.55, 4.68], [6.67, 5.0, 3.59], [7.81, 3.54, 5.83], [8.52, 1.36, 9.7], [3.45, 2.25, 0.84], [8.98, 6.75, 4.47], [3.03, 10.32, 9.23], [2.75, 9.56, 3.75], [3.8, 4.58, 2.49], [5.82, 0.49, 5.68], [9.39, 5.03, 2.3], [7.13, 0.27, 2.01], [3.19, 0.36, 6.49], [1.61, 4.44, 8.03], [0.96, 6.22, 4.98], [8.9, 2.63, 1.73], [3.38, 7.53, 0.3], [3.86, 1.92, 3.47], [5.69, 0.06, 8.34], [9.88, 4.51, 9.86], [6.99, 9.46, 10.11], [2.91, 8.24, 5.9], [9.46, 10.36, 1.18], [10.19, 3.11, 7.35], [2.19, 7.15, 2.88], [5.18, 10.16, 3.29], [0.91, 0.74, 8.07], [7.75, 7.43, 2.09], [8.85, 7.27, 9.73], [6.4, 2.16, 0.62], [6.29, 5.32, 0.87], [3.23, 2.56, 8.13], [8.75, 0.88, 6.85], [9.6, 9.76, 9.18], [3.94, 5.64, 4.81], [1.55, 5.17, 0.62], [8.7, 1.64, 4.33], [2.29, 3.53, 5.05], [6.4, 2.43, 3.36], [9.88, 4.0, 4.74]]}}, "density": {"method": "The volume that VASP's r²SCAN+rVV10 gave after the learned potential's quench.", "known_error": "It was 4% from the measured density (root mean square) in 45 oxide glasses and dense films.", "g_per_cm3": 8.04}, "thermal_conductivity": {"method": "Calculated by the harmonic theory of Allen and Feldman, in r²SCAN+rVV10 without spin, by our plane-wave PAW DFT code. That relaxed the cell's atoms again at its volume, to 0.003 eV/Å, and found its force constants by perturbation theory, at 500 eV and Γ. They were interpolated to 4×4×4 wavevectors, with the long-ranged forces of the Born charges. A mode's diffusivity sums its couplings to the others by the heat flux, and we gave that sum's delta function a Gaussian's standard deviation of 1.3 meV, which is four spacings of the lower half of the modes. The modes have Bose–Einstein statistics, and the structure is frozen at every temperature. Anharmonicity, the long free paths of sound waves, any electrons' heat and a film's interfaces are left out.", "known_error": "It usually reads low, and it failed its check on films. For about 55 bulk oxide glasses at room temperature, it gave a median 0.8 of the measured value, and 0.65 to 1.1 for eight in ten. About a quarter of those were measured as diffusivities, which we multiplied by our own heat capacities. For 19 oxide and nitride films the median was 0.8 too, but that range was 0.5 to 1.6, and it predicted the changes between one laboratory's films no better than assuming none. In–Zn and In–Ga–Zn oxides read 0.45 to 0.75, and no oxide of Hf or Zr could be checked. Other temperatures are nearly unchecked, and the cold values can be much lower still, as Si₃N₄'s was at 100 K.", "at_300_k_w_per_m_k": 0.821, "along_x_y_and_z_at_300_k_w_per_m_k": [0.847, 0.795, 0.822], "by_temperature_w_per_m_k": {"100 K": 0.372, "150 K": 0.529, "200 K": 0.655, "250 K": 0.751, "300 K": 0.821, "400 K": 0.911, "500 K": 0.963, "600 K": 0.994}}, "dielectric_response": {"method": "Perturbation theory in r²SCAN+rVV10 by our DFT code, on a shifted 2×2×2 mesh, with the ions' part from the harmonic modes at Γ. One soft mode can dominate that part in a cell.", "known_error": "These weren't themselves checked against measurements. In 356 oxide cells both constants were a median 2% above those of a method in VASP, whose static constant erred by about 25% against measured oxides. That one was 1.6 to 1.8 times too high for five of nine films with much La or Zr, and only 0.4 to 0.6 of the four highest measured constants, those of Nb₂O₅, SrTa₂O₆, LaLuO₃ and a bismuth borate.", "electronic_dielectric_constant": 4.32, "static_dielectric_constant": 16.6, "mean_born_charges_e": {"Al": 3.04, "Hf": 4.76, "N": -3.01, "O": -2.36}}, "run_times": ["r²SCAN+rVV10 relaxation, perturbation theory with a field and Allen–Feldman sums in our DFT code (98 atoms): 709 s on 16 vCPUs (AMD EPYC)."]}